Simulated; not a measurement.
{"formula": "LiAcI4", "space_group": "C2/m", "property": "refractive index and optical absorption", "method": {"name": "r²SCAN+rVV10 by independent particles, moved to HSE06's gap, without excitons, local fields, phonons or spin–orbit coupling", "program": "dft", "known_error": "In our tests on 54 crystals with direct gaps over 1.2 eV, it missed the refractive index measured below the gap by 3% on average, while Abbe numbers were about a quarter too high, and absorption near the edge was often only half the measured."}, "notes": ["Local fields would lower the index and the absorption most for light polarised perpendicular to its layers. In our tests on four layered semiconductors, that index less the one within the layers was 0.2 to 0.6 too high, so a large birefringence may be half the real one, and a small one many times too small or of the wrong sign. If p, d or f levels of I form a band edge, spin–orbit coupling mixes them, which can brighten a weak or forbidden transition, though not one that parity forbids, and can shrink the spread between polarisations.", "The onsets share the error of HSE06's gap. In our tests on 150 semiconductors to which it gave 1 to 4 eV, HSE06 missed the measured gap by 0.3 eV on average, and was up to about 1 eV too narrow in ionic ones.", "The remaining notes are on the crystal's structure and ground state.", "The gap of a halide in r²SCAN+rVV10 is typically 25 to 35% too narrow, by our tests.", "With spin–orbit coupling a gap in r²SCAN+rVV10 is usually too narrow, so it needn't be nearer the real one than the gap without."], "caution": "Some of these results are doubtful; see the notes after them.", "structure": {"cell": {"a": 15.978, "b": 4.658, "c": 7.694, "beta": 118.49}, "sites": [["Li", "2a", 0, 0, 0], ["Ac", "2d", 0, 0.5, 0.5], ["I", "4i", 0.132, 0, 0.4502], ["I", "4i", 0.3778, 0, 0.0269]], "relaxed_in": "r²SCAN+rVV10", "starting_structure": "a calculated one from the Alexandria database"}, "values": {"refractive_index_at_long_wavelengths": 1.99, "electronic_permittivity": 3.96, "refractive_index_at_589_nm": 2.06, "refractive_index_at_589_nm_by_polarisation": {"at 13° from a": 2.02, "along b": 2.05, "at 15° from c": 2.1}, "birefringence_at_long_wavelengths": 0.063, "birefringence_at_589_nm": 0.074, "abbe_number": 21, "onset_of_direct_absorption_at_1_per_μm_eV": 4.3, "onset_above_band_gap_eV": 0.99, "onset_of_direct_absorption_at_10_per_μm_eV": 4.62, "direct_absorption_at_589_nm_per_μm": 0, "efficiency_of_an_ideal_solar_cell_0.5_μm_thick_by_direct_absorption_percent": 0.1}, "ground_state": {"method": "r²SCAN+rVV10", "program": "dft", "energy_above_hull_meV_per_atom": 101, "magnetic_order": "none"}, "notes_on_the_results": {"notes": ["Every transition is moved up by 0.51 eV, which makes the least direct gap 3.49 eV, as in HSE06. The band gap in HSE06 is 3.31 eV, and without phonons nothing is absorbed between the two.", "The transition across r²SCAN+rVV10's least direct gap, at Γ, is forbidden or nearly so: its Kane energy 2|p|²/m is under 0.01 eV. The first transition at that point whose mean Kane energy is 1 eV or more lies 1.02 eV higher.", "Direct absorption that is under 1 per μm, but can still matter in a thick piece, begins at the least direct gap of 3.49 eV.", "Some polarisation reaches 1 per μm at 4.09 eV, and at 4.47 eV all of them do, a spread of 0.37 eV. The first polarisation lies at 11° from a and the last along b, 90° apart.", "Up to 10 eV, the mean ε₂, smoothed by 0.1 eV, has peaks of 4.3 at 5.3 eV and 8.0 at 7.0 eV.", "Spin–orbit coupling, which is left out, narrows the least direct gap by 0.22 eV, and may move the onsets by as much."]}, "run_times": {"this_property": ["HSE06 single point with band energies (6 atoms, 45 k-points, bands at 7 k-points): 34 s on 16 vCPUs (Intel Xeon).", "r²SCAN+rVV10 single point with independent-particle optics, 2 runs (6 atoms, 64 k-points): 65 s (1 k-point for the optics, 29 empty bands) and 6.8 min (55 empty bands, k·p interpolation between the k-points) on 4 vCPUs (Intel Xeon).", "Together these used 41 vCPU-minutes."]}}